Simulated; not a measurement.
{"material": "P6₃/mmc PtSn(10-10) on Fm-3m ErAs(100)", "family": "joints between two conductors", "design": {"substrate": "ErAs", "film": "PtSn", "fit": 1}, "method": "One abrupt interface between two stoichiometric slabs in vacuum, at 0 K, with the film strained to the substrate. Indices are on the axes of each space group's standard setting. Each crystal was relaxed beforehand in r²SCAN+rVV10 in VASP. The learned potential PET-MAD ranked its faces and endings, and with D3 chose the arrangement, and but for magnetic metals and some other magnets set the film's thinning and inner displacements and each slab's far face, which DFT holds as they are. r²SCAN+rVV10 in our DFT code (PAW, 480 eV, dipole correction) relaxed up to 6 Å on each side of the interface, and the same atoms of each slab alone, for up to three pairs of endings. The values are those of the pair with the highest work of separation less the cost of its two cuts, which is the potential's less what the bare slabs gain in DFT.", "check_against_measurements": {"summary": "The works were compared with published values for 30 pairs. The 6 pairs of solid elements, whose values rest on estimated surface energies, were 0.27 J/m² off (root mean square), but the 24 of a metal on a carbide, nitride or boride, mostly measured as liquid drops and then raised by 28% (the median by which the solid metals' calculated surface energies exceed their liquids' measured surface tensions), were 1.3 J/m² too high on average, and their differences hardly beat predicting none (1.15 against 1.26 J/m²). The work functions of 41 faces, nearly all of elements, were 0.31 eV off, and 0.11 eV too low on average. Works between other compounds, and the distance, are unchecked. About a fifth of the library was added after this comparison: most of its magnets, ordered alloys and semimetals, every crystal of over 24 atoms, and those with Pr, Nd or a noble gas.", "properties": {"work of separation": {"bar": "missed, with an error in a change of 1.18 J/m², against a bar of 0.45 and 1.44 for predicting no change", "least_change_taken_as_resolved": "1.45 J/m²"}, "contact potential": {"bar": "missed, with an error in a change of 0.41 eV, against a bar of 0.30 and 0.82 for predicting no change", "least_change_taken_as_resolved": "0.45 eV"}}}, "known_limit": "Where our DFT code holds a lanthanide's 4f shell in the core, it uses pslibrary's PAW files with an added f projector. That projector was set by agreement with VASP, so a repeat in VASP isn't wholly independent.", "warnings": ["The 4f electrons of Er are held in the core, as for a trivalent atom, by pslibrary's PAW files with an added f projector that was set by agreement with VASP.", "Nothing tests whether the two crystals would react, or whether this interface could be grown. Other faces, endings or oxygen contents can give very different values."], "caution": "Some of these results are doubtful; see the notes after them.", "substrate": {"formula": "ErAs", "space_group": "Fm-3m", "lattice_lengths_A": [5.739, 5.739, 5.739], "face": "(100)", "cells_in_the_ending": 1, "outer_planes_before_relaxing": "ErAs, ErAs at 2.9 Å", "bare_work_function_eV": 4.09}, "film": {"formula": "PtSn", "space_group": "P6_3/mmc", "lattice_lengths_A": [4.128, 4.128, 5.466], "face": "(10-10)", "cells_in_the_ending": 1, "outer_planes_before_relaxing": "Sn, Pt₂ at 1.2 Å, Sn at 2.4 Å", "note": "The lattice lengths are the unstrained crystal's, and the bare levels the strained film's.", "bare_work_function_eV": 4.53}, "fit": "3 cells of PtSn(10-10) on 4 of ErAs(100), with [1-210] along [011], in 65.9 Å² and 88 atoms; the film is strained by −1.0% and −1.7% in the plane and +1.7% along its normal", "values": {"work_of_separation_J_per_m2": 1.18, "shortest_distance_across_A": 2.56, "contact_potential_eV": 0.44}, "standard_errors": {}, "definitions": {"work_of_separation_J_per_m2": "The energy to part the interface into two relaxed slabs, with the film still strained.", "shortest_distance_across_A": "The shortest distance between an atom of the substrate and one of the film.", "contact_potential_eV": "The film's work function less the substrate's, on the bare faces that join."}, "search": ["the learned potential PET-MAD, with D3's dispersion, relaxed 32 placings, and has a work of separation of 1.20 J/m² for this one", "ErAs ends, before relaxing and in one cell of its face, in ErAs, ErAs at 2.9 Å", "PtSn ends, before relaxing and in one cell of its face, in Sn, Pt₂ at 1.2 Å, Sn at 2.4 Å", "the potential has no spin, and was given Y in place of Er"], "other_endings": [], "bonding": "shortest distance across 2.56 Å (Sn–As, the film's atom first); contacts within 1.17 times their covalent radii and 0.7 Å of both atoms' shortest: Sn–As 4.6 per nm² at 2.56–2.72 Å, Pt–Er 9.1 per nm² at 3.12–3.79 Å, Sn–Er 6.1 per nm² at 3.32 Å", "structure": {"cell_A": [[4.058, 0.0, 0.0], [0.0, 16.231, 0.0], [0.0, 0.0, 40.32]], "symbols": "Er As Er As Er As Er As Er As Er As Er As Er As Er As Er As Er As Er As Er As Er As Er As Er As Er As Er As Er As Er As Sn Pt Pt Sn Sn Pt Pt Sn Sn Pt Pt Sn Sn Pt Pt Sn Sn Pt Pt Sn Sn Pt Pt Sn Sn Pt Pt Sn Sn Pt Pt Sn Sn Pt Pt Sn Sn Pt Pt Sn Sn Pt Pt Sn Sn Pt Pt Sn", "substrate_atoms": 40, "positions_from_the_learned_potential_A": [[4.05, 0.0, 6.82], [2.03, 2.03, 6.68], [2.03, 2.03, 9.63], [4.05, 0.0, 9.66], [0.0, 0.0, 12.55], [2.03, 2.03, 12.55], [2.03, 2.04, 15.44], [0.0, 0.01, 15.43], [0.0, 16.14, 18.29], [2.03, 2.01, 18.34], [4.05, 4.06, 6.82], [2.03, 6.09, 6.68], [2.03, 6.09, 9.63], [4.05, 4.06, 9.66], [0.0, 4.06, 12.55], [2.03, 6.09, 12.55], [2.03, 6.08, 15.42], [0.0, 4.05, 15.55], [4.06, 4.01, 18.66], [2.03, 6.08, 18.2], [4.05, 8.12, 6.82], [2.03, 10.15, 6.68], [2.03, 10.15, 9.63], [4.05, 8.12, 9.66], [0.0, 8.12, 12.55], [2.03, 10.14, 12.55], [2.03, 10.13, 15.44], [0.0, 8.12, 15.55], [0.0, 8.16, 18.64], [2.03, 10.16, 18.33], [4.05, 12.18, 6.82], [2.03, 14.21, 6.68], [2.03, 14.2, 9.63], [4.05, 12.18, 9.66], [0.0, 12.17, 12.55], [2.03, 14.2, 12.55], [2.03, 14.2, 15.41], [0.0, 12.16, 15.43], [0.0, 12.26, 18.29], [2.03, 14.2, 18.26], [0.0, 3.37, 33.64], [2.03, 4.75, 32.52], [2.03, 2.0, 32.52], [0.0, 0.67, 31.32], [2.03, 3.37, 30.18], [0.0, 4.72, 28.94], [0.0, 2.02, 28.95], [2.03, 0.67, 27.72], [0.0, 3.37, 26.57], [2.03, 4.72, 25.35], [2.03, 2.02, 25.35], [0.0, 0.63, 24.13], [2.03, 3.39, 22.98], [0.0, 4.69, 21.72], [0.0, 2.05, 21.84], [2.03, 0.74, 20.76], [0.0, 14.2, 33.64], [2.03, 15.57, 32.52], [2.03, 12.82, 32.52], [0.0, 11.49, 31.32], [2.03, 14.2, 30.18], [0.0, 15.54, 28.94], [0.0, 12.84, 28.95], [2.03, 11.49, 27.72], [0.0, 14.19, 26.57], [2.03, 15.54, 25.33], [2.03, 12.85, 25.33], [0.0, 11.52, 24.13], [2.03, 14.19, 22.92], [0.0, 15.53, 21.69], [0.0, 12.86, 21.68], [2.03, 11.41, 20.77], [0.0, 8.79, 33.64], [2.03, 10.16, 32.52], [2.03, 7.41, 32.52], [0.0, 6.08, 31.32], [2.03, 8.78, 30.18], [0.0, 10.13, 28.94], [0.0, 7.43, 28.95], [2.03, 6.08, 27.72], [0.0, 8.78, 26.57], [2.03, 10.14, 25.34], [2.03, 7.43, 25.35], [0.0, 6.08, 24.14], [2.03, 8.77, 22.99], [0.0, 10.11, 21.84], [0.0, 7.47, 21.73], [2.03, 6.08, 20.8]], "relaxed_positions_A": [[4.05, 0.0, 6.82], [2.03, 2.03, 6.68], [2.03, 2.03, 9.63], [4.05, 0.0, 9.66], [0.0, 0.0, 12.55], [2.03, 2.03, 12.55], [2.03, 2.03, 15.4], [0.0, 0.01, 15.4], [0.0, 16.14, 18.21], [2.03, 2.01, 18.29], [4.05, 4.06, 6.82], [2.03, 6.09, 6.68], [2.03, 6.09, 9.63], [4.05, 4.06, 9.66], [0.0, 4.06, 12.55], [2.03, 6.09, 12.55], [2.03, 6.09, 15.37], [0.0, 4.05, 15.51], [4.06, 4.02, 18.56], [2.03, 6.08, 18.14], [4.05, 8.12, 6.82], [2.03, 10.15, 6.68], [2.03, 10.15, 9.63], [4.05, 8.12, 9.66], [0.0, 8.12, 12.55], [2.03, 10.14, 12.55], [2.03, 10.14, 15.4], [0.0, 8.12, 15.51], [0.0, 8.15, 18.56], [2.03, 10.16, 18.29], [4.05, 12.18, 6.82], [2.03, 14.21, 6.68], [2.03, 14.2, 9.63], [4.05, 12.18, 9.66], [0.0, 12.17, 12.55], [2.03, 14.2, 12.55], [2.03, 14.2, 15.38], [0.0, 12.17, 15.4], [0.0, 12.27, 18.22], [2.03, 14.2, 18.24], [0.0, 3.38, 33.59], [2.03, 4.75, 32.46], [2.03, 2.0, 32.46], [0.0, 0.67, 31.26], [2.03, 3.38, 30.12], [-0.0, 4.73, 28.89], [-0.0, 2.02, 28.89], [2.03, 0.67, 27.66], [0.0, 3.37, 26.51], [2.03, 4.72, 25.28], [2.03, 2.02, 25.28], [0.0, 0.63, 24.06], [2.03, 3.41, 22.89], [0.0, 4.69, 21.6], [0.0, 2.04, 21.79], [2.03, 0.75, 20.7], [0.0, 14.2, 33.59], [2.03, 15.57, 32.46], [2.03, 12.83, 32.46], [0.0, 11.49, 31.26], [2.03, 14.2, 30.12], [-0.0, 15.55, 28.89], [-0.0, 12.84, 28.89], [2.03, 11.49, 27.66], [0.0, 14.19, 26.51], [2.03, 15.54, 25.26], [2.03, 12.85, 25.26], [0.0, 11.53, 24.06], [2.03, 14.19, 22.83], [0.0, 15.53, 21.59], [0.0, 12.86, 21.59], [2.03, 11.41, 20.7], [0.0, 8.79, 33.59], [2.03, 10.16, 32.46], [2.03, 7.42, 32.46], [0.0, 6.08, 31.26], [2.03, 8.79, 30.12], [-0.0, 10.14, 28.89], [-0.0, 7.43, 28.89], [2.03, 6.08, 27.66], [0.0, 8.78, 26.51], [2.03, 10.14, 25.28], [2.03, 7.43, 25.28], [0.0, 6.08, 24.03], [2.03, 8.75, 22.9], [0.0, 10.11, 21.79], [0.0, 7.47, 21.61], [2.03, 6.08, 20.7]], "largest_force_eV_per_A": 0.019}, "notes_on_the_results": {"warnings": ["ErAs has few states at its Fermi level, which its faces, strain or doping can therefore move, and it's calculated without spin–orbit coupling."]}, "run_times": ["structure search with the learned potential PET-MAD and D3 (88 atoms): 143 s on 16 vCPUs (AMD EPYC).", "r²SCAN+rVV10 relaxation of a slab in our DFT code, 3 runs (40 to 88 atoms): 49 to 248 s each on 16 vCPUs (AMD EPYC, Intel Xeon).", "r²SCAN+rVV10 single point of a slab in our DFT code (88 atoms): 269 s on 60 vCPUs (AMD EPYC).", "r²SCAN+rVV10 single point of a slab in our DFT code, 2 runs (40 to 48 atoms): 115 to 200 s each on 16 vCPUs (Intel Xeon)."]}